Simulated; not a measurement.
{"formula": "C10H11F4N3O6", "space_group": "C2", "property": "orbital make-up of the electronic states", "method": {"name": "r²SCAN+rVV10, with Löwdin's projections of the states", "program": "our DFT code", "known_error": "In our tests on 61 crystals, our DFT code and VASP agreed within 0.05 eV on a centre and 1 point on a share nine times in ten, but another choice of orbitals often changes a share by 10 to 60% of itself, and typically moves a centre by 0.1 eV, or by 0.3 for an early metal's d and 0.7 for a metal's p."}, "notes": ["Our DFT code projects the states on free atoms' orbitals, made orthogonal by Löwdin's method, and our own script averages over energy, so counts and shares are approximate.", "A shell's centre is the mean energy of the middle 80% of its filled states, over all its element's atoms, and its marks are the means around their 10% and 90% points. Its count includes its share of the bonds, so a formally empty shell has one too.", "Energies are from the valence-band top, and states are counted down to −12 eV. A shell may have gaps between its marks, so its centre is a mean and needn't be a level. Weight in a distant band can pull a mark far out, and the centre too.", "The shares of the highest filled and the lowest empty state are means over any states that are degenerate with them. Those within 0.3 eV can differ, since a flatter band nearby can outweigh that state.", "The rest of the states lies in shells that aren't named, such as most elements' outer s, or in no orbital, as between the atoms.", "The remaining notes are on the crystal's structure and ground state.", "In a crystal of molecules, the gap in r²SCAN+rVV10 was typically 35 to 45% narrower than by G₀W₀ in our tests."], "caution": "Some of these results are doubtful; see the notes after them.", "values": {"filled_shells": {"C 2p": {"electrons_per_atom": 2.3, "centre_eV": -5.68, "lower_mark_eV": -10.0, "upper_mark_eV": -1.2}, "H 1s": {"electrons_per_atom": 0.6, "centre_eV": -6.69, "lower_mark_eV": -10.5, "upper_mark_eV": -3.3}, "O 2p": {"electrons_per_atom": 4.7, "centre_eV": -2.97, "lower_mark_eV": -7.2, "upper_mark_eV": -0.5}, "N 2p": {"electrons_per_atom": 3.8, "centre_eV": -6.44, "lower_mark_eV": -10.4, "upper_mark_eV": -2.2}, "F 2p": {"electrons_per_atom": 5.3, "centre_eV": -5.43, "lower_mark_eV": -8.9, "upper_mark_eV": -3.4}}, "shares_within_0.3_eV_of_the_valence_band_top_percent": {"C 2p": 46, "O 2p": 41, "F 2p": 5, "N 2p": 3, "H 1s": 1, "the rest": 3}, "shares_within_0.3_eV_of_the_conduction_band_bottom_percent": {"C 2p": 53, "O 2p": 31, "F 2p": 4, "N 2p": 3, "H 1s": 1, "the rest": 8}, "shares_of_the_highest_filled_state_percent": {"C 2p": 80, "O 2p": 12, "N 2p": 4, "H 1s": 2, "F 2p": 1, "the rest": 1}, "shares_of_the_lowest_empty_state_percent": {"C 2p": 55, "O 2p": 29, "F 2p": 5, "N 2p": 3, "H 1s": 1, "the rest": 8}}, "structure": {"cell": {"a": 21.713, "b": 5.029, "c": 15.419, "beta": 132.78}, "sites": [["C", "4c", 0.0163, 0, 0.2142], ["C", "4c", 0.0287, 0.2034, 0.7691], ["C", "4c", 0.0994, 0.1122, 0.2567], ["C", "4c", 0.1084, 0.6606, 0.5934], ["C", "4c", 0.1536, 0.9025, 0.2599], ["C", "4c", 0.164, 0.8671, 0.6477], ["C", "4c", 0.1659, 0.6879, 0.5184], ["C", "4c", 0.1887, 0.0592, 0.74], ["C", "4c", 0.2181, 0.7039, 0.8799], ["C", "4c", 0.2508, 0.9485, 0.8656], ["H", "4c", 0.0691, 0.5827, 0.6066], ["H", "4c", 0.0719, 0.408, 0.4516], ["H", "4c", 0.1178, 0.5647, 0.8383], ["H", "4c", 0.1236, 0.3554, 0.0013], ["H", "4c", 0.1331, 0.1215, 0.723], ["H", "4c", 0.146, 0.5545, 0.109], ["H", "4c", 0.1639, 0.2221, 0.1295], ["H", "4c", 0.1793, 0.6576, 0.4634], ["H", "4c", 0.2165, 0.2352, 0.737], ["H", "4c", 0.2425, 0.0229, 0.6212], ["H", "4c", 0.2399, 0.602, 0.0765], ["O", "4c", 0.0054, 0.2145, 0.6702], ["O", "4c", 0.0834, 0.3431, 0.8585], ["O", "4c", 0.1392, 0.7304, 0.8261], ["O", "4c", 0.149, 0.9007, 0.1747], ["O", "4c", 0.196, 0.7573, 0.3493], ["O", "4c", 0.2379, 1.0106, 0.0643], ["N", "4c", 0.1111, 0.5528, 0.5138], ["N", "4c", 0.1651, 0.3909, 0.0921], ["N", "4c", 0.1991, 0.8769, 0.5995], ["F", "4c", 0.0326, 0.9304, 0.9009], ["F", "4c", 0.034, 0.7756, 0.2762], ["F", "4c", 0.0794, 0.3187, 0.1846], ["F", "4c", 0.1446, 0.2138, 0.3676]], "relaxed_in": "r²SCAN+rVV10", "starting_structure": "a measured one from the Crystallography Open Database"}, "ground_state": {"method": "r²SCAN+rVV10", "program": "our DFT code", "energy_above_hull_meV_per_atom": 208, "magnetic_order": "none"}, "notes_on_the_results": {"notes": ["What a shell has below the lowest energy that is counted, as in the 2s bands of N, O and F, is left out, so its count can be short. That limit may run through a band here, so the marks and centres of C 2p, H 1s and N 2p may depend on it."]}, "run_times": {"this_property": ["Our DFT code, r²SCAN+rVV10 single point with density of states (68 atoms, 6×6×6 k-mesh, 12×12×12 k-mesh for the density of states): 11 min on 16 vCPUs (AMD EPYC)."]}}